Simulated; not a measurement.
{"subject": "Diffusion of one Fe adatom on Zr(0001)", "series": ["Adatoms on Zr(0001), in which the adatom changes", "Fe adatoms on metals' close-packed faces, in which the substrate's metal changes"], "substrate": "The cell has Zr₆₄ and one adatom, in 12.74 × 12.74 Å at 60°, and is 22.8 Å high. It was cut from the hcp crystal (a = 3.185 Å in PBEsol, and r²SCAN+rVV10's c/a of 1.589), with close-packed rows along x, and its lowest 32 atoms are held. The clean slab was relaxed in each semilocal method, also from one random shake, which found nothing lower by over 0.02 eV. No other reconstruction was tried, whatever the real face does.", "method": {"PBEsol": "Plane-wave PAW in the DFT code, with a cutoff of 420 eV (the middle of a smooth one), 3 × 3 k-points centred on Γ, Gaussian smearing of 0.15 eV extrapolated to zero, and a dipole correction. Sites and saddles were run without spin, unless a test of each found a lower magnetic state. Each site and saddle is converged to 0.03 eV/Å on DFT's own forces, and each saddle's DFT curvature along its path is negative or nearly zero, unless a doubt says otherwise. Forces had an SCF tolerance of 1e-6 eV an atom, which is looser than the default. Each energy had the default, and the program's search for lower electronic states. In a magnetic slab that search keeps the order of the slab's moments.", "r²SCAN+rVV10": "Converged in the same way at its own lattice constant (+1.5%), with a cutoff of 510 eV. Its points began at PBEsol's, and it had no search of its own for other sites or paths.", "RPBE": "Converged in the same way at its own lattice constant (+2.4%), with a cutoff of 420 eV. Its points began at PBEsol's, and it had no search of its own for other sites or paths.", "search": "The learned potential PET-OMat-S v1.0.0 and then PET-OMAD-S v1.0.0, corrected to this case's 14 PBEsol points, proposed the structures. From 6 unlike places it found 1 site and traced 1 path between sites. Exchange with the surface's atoms isn't covered. Every energy here is DFT's, but which sites a saddle joins, and the stability of each point in other directions, rest on that corrected potential.", "left_out": "The energies have no zero-point or thermal part, and no spin–orbit coupling. The cell is neutral, and the surface has no defects but those named."}, "known_errors": ["Against 87 measured barriers on flat faces, mostly of metals, r²SCAN+rVV10's median error is 26% (0.08 eV), more often too high than too low, which misses our mark of 20%. Between cases that share an adatom or a substrate and differ by over 0.1 eV, it has the right order in 169 of 186 pairs, with a mean error of 47% of the mean difference. The measurements have errors too, and those of different laboratories sometimes differ severalfold. On the 67 that all three have, the median errors are 25% in r²SCAN+rVV10, 26% in PBEsol and 19% in RPBE.", "Against 26 measured adsorption energies of metal atoms, nearly all on metals, r²SCAN+rVV10's median error is 26% (0.53 eV; always guessing the measured median gives 15%), and it binds too strongly in 21. That misses our mark of 10%.", "A harder search from other starts, begun on another potential, was made for 24 random cases of this sort. It changed none of 31 barriers by over 0.03 eV, and 2 more had a value in only one of the searches. Rearranged structures are only met by chance, and it met one over 0.1 eV below the usual search's lowest in 1 of those cases. In one its lowest site was 1.6 eV (20%) higher.", "In 15 random cases on flat metals, two more layers with a finer k-mesh and more vacuum changed barriers by a mean of 0.01 eV (2% of their mean size) and at most 0.03 eV, and adsorption energies by a mean of 0.04 eV (1% or less of their mean size) and at most 0.14 eV. In 1 case the larger cell gave no barrier. In one more the two cells' lowest sites were unlike structures, 2.8 eV apart.", "In 11 random cases on flat metals, a wider cell changed barriers by a mean of 0.01 eV (3% of their mean size) and at most 0.07 eV, and adsorption energies by a mean of 0.04 eV (1% of their mean size) and at most 0.11 eV. In one more the two cells' lowest sites were unlike structures, 1.1 eV apart."], "meanings": "An adsorption energy is from the clean slab and the free atom, and is negative where the atom binds. A barrier for hopping is the highest saddle on the lowest route that was found from the adatom's lowest site to a copy of it, less that site's energy. A structure counts as rearranged, and not as a site, if an atom of the slab has left its place, or if the adatom lies over 2 Å below where it would touch the slab from above (by covalent radii).", "doubts": ["Some of these results are doubtful; see the notes after them."], "energies_eV": {"barrier for hopping, in the easiest direction": {"PBEsol": 0.438, "r²SCAN+rVV10": 0.128, "RPBE": 0.231}, "adsorption energy": {"PBEsol": -4.913, "r²SCAN+rVV10": -3.824, "RPBE": -3.61}, "adsorption energy in the rearranged structure": {"PBEsol": -5.987}}, "agreement_between_methods": ["The barrier for hopping spans 0.310 eV among these 3 methods, or 117% of their mean size.", "The adsorption energy spans 1.303 eV among these 3 methods, or 32% of their mean size.", "They agree on the sign of each energy that more than one of them gives."], "rates_per_second": {"about": "At 25, 100, 250 and 400 °C, for crossing one copy of that saddle from the site that its barrier counts from, by transition-state theory with no tunnelling or recrossing. Every method takes PBEsol's prefactors, which treat the adatom alone, on a held slab, as a quantum harmonic oscillator. The prefactors haven't been checked against measurements, and an error of 0.1 eV in a barrier changes a rate 49-fold at 25 °C and 5.6-fold at 400 °C.", "hopping, in the easiest direction": {"prefactor": "3.4e12, 3.4e12, 3.3e12, 3.3e12 (from vibrations of 3.2, 3.2 and 7.4 THz at the site, and 3.4 and 6.7 THz across the saddle)", "note": "The barrier is under 3 kT from 250 °C in r²SCAN+rVV10. The motion is then no longer by separate hops, and the rate is only a scale.", "PBEsol": "1.3e5, 4.1e6, 2.0e8, 1.8e9", "r²SCAN+rVV10": "2.3e10, 6.3e10, 2.0e11, 3.7e11", "RPBE": "4.2e8, 2.6e9, 2.0e10, 6.2e10", "fastest_over_slowest": "1.7e5, 1.5e4, 9.7e2, 2.1e2"}}, "routes_in_PBEsol": {"barrier for hopping, in the easiest direction": "Routes of this height span the whole plane. On the corrected potential one of them has 1 move, of 3.2 Å, and advances by (3.2, 0.0) Å."}, "sites_and_saddles_in_PBEsol": {"lowest site": {"place": "an fcc hollow (above no atom of the second layer)", "nearest_neighbours_A": "1 Zr at 2.36, 2 Zr at 2.37", "height_over_the_clean_slab's_outermost_atom_A": 1.52, "most_displaced_atom_of_the_slab": "Zr, by 0.09 Å", "adatom's_Hirshfeld_moment_muB": 0.0, "change_in_the_work_function_eV": -0.05, "atoms_around_the_adatom_A": "Fe 0.00 0.00 0.00; Zr 1.52 0.89 -1.57; Zr -0.02 -1.78 -1.56; Zr -1.56 0.89 -1.56; Zr 3.11 -1.81 -1.45; Zr -0.02 3.63 -1.45; Zr -3.17 -1.81 -1.46"}, "saddle of the hop": {"energy_over_the_lowest_site_eV": 0.438, "place": "0.4 Å from an hcp hollow (above an atom of the second layer)", "nearest_neighbours_A": "1 Zr at 2.27, 2 Zr at 2.47", "height_over_the_clean_slab's_outermost_atom_A": 1.54, "most_displaced_atom_of_the_slab": "Zr, by 0.26 Å", "adatom's_Hirshfeld_moment_muB": 0.0, "change_in_the_work_function_eV": -0.05, "adatom's_rough_share_of_the_motion_along_the_path": 0.66, "atoms_around_the_adatom_A": "Fe 0.00 0.00 0.00; Zr -1.21 -0.70 -1.79; Zr 0.40 1.97 -1.43; Zr 1.91 -0.64 -1.43; Zr 0.34 -3.44 -1.40; Zr -2.81 2.01 -1.40; Zr 0.46 0.26 -4.09"}, "rearranged structure": {"energy_over_the_lowest_site_eV": -1.075, "place": "beneath the surface", "nearest_neighbours_A": "2 Zr at 2.39, 1 Zr at 2.40, 2 Zr at 2.51", "height_over_the_clean_slab's_outermost_atom_A": -0.7, "most_displaced_atom_of_the_slab": "Zr, by 1.12 Å, with its neighbours 1 Fe at 2.40, 4 Zr at 3.05, 1 Zr at 3.17 Å", "adatom's_Hirshfeld_moment_muB": 0.0, "change_in_the_work_function_eV": -0.21, "atoms_around_the_adatom_A": "Fe 0.00 0.00 0.00; Zr 0.54 -2.18 0.82; Zr 2.16 0.62 0.81; Zr -1.46 0.84 1.71; Zr 0.62 1.52 -1.89; Zr -1.01 -1.30 -1.89; Zr 2.15 -1.24 -1.61; Zr -2.38 1.37 -1.28; Zr 0.29 3.08 0.60; Zr -2.52 -1.79 0.60"}}, "clean_surface": {"work_function_eV": {"PBEsol": 4.28, "r²SCAN+rVV10": 4.06, "RPBE": 4.03}, "top_layer's_d_band_centre_from_the_Fermi_level_eV": {"PBEsol": {"Zr": 1.35}}, "largest_Hirshfeld_moment_of_an_atom_muB": {"PBEsol": 0.0, "r²SCAN+rVV10": 1.06, "RPBE": 0.62}}, "free_atom": {"moment_muB": {"PBEsol": 4.0, "r²SCAN+rVV10": 4.0, "RPBE": 4.0}}, "notes_on_the_results": {"doubts": ["The search met a structure in which the atom has gone beneath the surface, or displaced or reacted with its atoms, and which is 1.07 eV lower in PBEsol. So any barriers are those of a metastable adatom, and the barrier to that structure, which wasn't calculated, may be lower.", "For the clean slab, the program warned in RPBE that it couldn't confirm the electronic state as the lowest.", "The methods give the adatom unlike spins at its lowest site, with 0.0 μB in PBEsol, 2.6 μB in r²SCAN+rVV10 and 1.5 μB in RPBE.", "The clean slab is magnetic in r²SCAN+rVV10 (up to 1.06 μB on an atom) and RPBE (up to 0.62 μB on an atom), but not in PBEsol. That magnetism may be an error of the functional, which its values then carry."]}, "run_times": ["r²SCAN+rVV10 relaxation of a bulk metal in the DFT code (2 atoms): 15 s on 8 vCPUs (AMD EPYC).", "r²SCAN+rVV10 relaxation of a clean slab (64 atoms): 4,417 s on 16 vCPUs (AMD EPYC).", "PBEsol relaxation of a bulk metal in the DFT code (2 atoms): 10 s on 8 vCPUs (AMD EPYC).", "PBEsol relaxation of a clean slab, 2 runs (64 atoms): 70 to 541 s each on 16 vCPUs (AMD EPYC).", "search for sites and paths on the learned potential PET-OMat-S v1.0.0 (65 atoms): 76 s on 8 vCPUs (Intel Xeon).", "PBEsol single points that steer the search in the DFT code, 2 runs (65 atoms): 15 to 20 s each on one H100.", "search for sites and paths on the learned potential PET-OMAD-S v1.0.0, corrected to the DFT points so far, 3 runs (65 atoms): 74 to 309 s each on 8 vCPUs (AMD EPYC, Intel Xeon).", "PBEsol points that settle a minimum, and its search for lower states, in the DFT code, 2 runs (65 atoms): 30 to 59 s each on one H100.", "PBEsol points that settle a saddle, and its search for lower states, in the DFT code (65 atoms): 41 s on one H100.", "PBEsol single point of a clean slab, with the search for lower states, in the DFT code (64 atoms): 431 s on 16 vCPUs (AMD EPYC).", "PBEsol states of a free atom in the DFT code (1 atoms): 20 s on 8 vCPUs (AMD EPYC).", "PBEsol single points for the adatom's vibrations in the DFT code, 2 runs (65 atoms): 21 to 23 s each on one H100.", "r²SCAN+rVV10 single point of a clean slab, with the search for lower states, in the DFT code (64 atoms): 2,544 s on 16 vCPUs (AMD EPYC 9755).", "r²SCAN+rVV10 states of a free atom in the DFT code (1 atoms): 74 s on 8 vCPUs (AMD EPYC).", "r²SCAN+rVV10 points that settle a minimum, and its search for lower states, in the DFT code (65 atoms): 105 s on one H100.", "r²SCAN+rVV10 points that settle a saddle, and its search for lower states, in the DFT code (65 atoms): 133 s on one H100.", "RPBE relaxation of a bulk metal in the DFT code (2 atoms): 9 s on 8 vCPUs (AMD EPYC).", "RPBE relaxation of a clean slab, 2 runs (64 atoms): 153 to 916 s each on 16 vCPUs (Intel Xeon).", "RPBE single point of a clean slab, with the search for lower states, in the DFT code (64 atoms): 1,692 s on 16 vCPUs (Intel Xeon).", "RPBE states of a free atom in the DFT code (1 atoms): 76 s on 8 vCPUs (AMD EPYC).", "RPBE points that settle a minimum, and its search for lower states, in the DFT code (65 atoms): 67 s on one H100.", "RPBE points that settle a saddle, and its search for lower states, in the DFT code (65 atoms): 78 s on one H100."]}